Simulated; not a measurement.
{"formula": "LuAsO4", "space_group": "I4_1/amd", "property": "elastic stiffness", "method": {"name": "r²SCAN, from the stresses under strains of about 1% with the atoms relaxed, at 0 K", "program": "dft", "known_error": "In our tests of r²SCAN on semiconductors and insulators without moments, the bulk modulus was typically 6% from the measured one (167 crystals), and the shear modulus 4%, mostly too high (57)."}, "notes": ["The constants are the independent ones, in Voigt's notation, with x along a and y in the plane of a and b.", "The first three moduli are a polycrystal's, as Hill's means of Reuss's and Voigt's bounds, and they give the sound speeds and the Debye temperature. The hydrostatic bulk modulus is a single crystal's, in the limit of zero pressure. The minimum conductivity is Cahill's estimate of what vibrations alone would carry in the same solid fully disordered, at high temperature, and isn't the crystal's.", "An elastically stable crystal can still have unstable vibrations.", "The remaining notes are on the crystal's structure and ground state.", "The gap in r²SCAN is typically 20 to 30% too narrow, by our tests."], "structure": {"origin_choice": 2, "cell": {"a": 6.958, "c": 6.234}, "sites": [["Lu", "4a", 0, 0.75, 0.125], ["As", "4b", 0, 0.25, 0.375], ["O", "16h", 0, 0.067, 0.1976]], "relaxed_in": "r²SCAN", "starting_structure": "a measured one from the Crystallography Open Database"}, "values": {"bulk_modulus_GPa": 151, "shear_modulus_GPa": 67.8, "young_modulus_GPa": 177, "poisson_ratio": 0.31, "elastically_stable": true, "elastic_constants_GPa": {"C11": 271, "C12": 45.2, "C13": 102, "C33": 350, "C44": 74.0, "C66": 25.1}, "density_g_per_cm3": 6.91, "hydrostatic_bulk_modulus_GPa": 148, "bulk_modulus_bounds_GPa": [148, 155], "shear_modulus_bounds_GPa": [58.1, 77.6], "universal_anisotropy_index": 1.7, "bulk_over_shear_modulus": 2.23, "young_moduli_along_x_y_z_GPa": [241, 241, 285], "linear_compressibilities_along_x_y_z_per_TPa": [2.76, 2.76, 1.25], "longitudinal_sound_speed_km_per_s": 5.92, "transverse_sound_speed_km_per_s": 3.13, "mean_sound_speed_km_per_s": 3.5, "debye_temperature_K": 448, "minimum_lattice_thermal_conductivity_W_per_m_K": 1.3}, "ground_state": {"method": "r²SCAN", "program": "dft", "energy_above_hull_meV_per_atom": 0, "magnetic_order": "none"}, "run_times": {"this_property": ["r²SCAN relaxation in a fixed cell for the elastic constants, 2 runs (12 atoms, 5×5×5 k-mesh, 5 steps): 7 to 8 s each on 16 vCPUs (AMD EPYC).", "r²SCAN relaxation in a fixed cell for the elastic constants, 2 runs (12 atoms, 5×5×5 k-mesh, 3 steps): 9 to 16 s each on 4 vCPUs.", "Together these used 5.7 vCPU-minutes."]}}